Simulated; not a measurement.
{"series": "Ni(CH3CH(CH3)NC(CH3)NC(CH3)CH3)* → Ni* + CH3CH(CH3)NC(CH3)NC(CH3)CH3*, on the clean faces of conductors", "what_changes": "the face", "about": "These values are gathered from the members' own records, and the series may have further members that aren't given here. A pair of members is compared in the methods that have both. The methods disagree on it if two put it in opposite orders, each by more than any stated margin, and it's otherwise too close to tell if one is within that margin. Signs are counted likewise. A percentage is null where the mean size is within the margin. Agreement between methods doesn't show that they're right.", "quantities": [{"quantity": "the reaction's energy, in eV", "methods_and_checks": ["Plane-wave PAW DFT. rev-vdW-DF2 made the structures and vibrations, from starts that learned potentials proposed, and r²SCAN+rVV10, optB88-vdW and RPBE are single points on those structures. optB88-vdW is close kin to rev-vdW-DF2, so their agreement shows little, and RPBE has no dispersion, so it binds large fragments too weakly. A star marks what is adsorbed. Each fragment is alone in its cell on a clean face, where a film that grows is crowded and rough. Energies are electronic, with no zero-point energy unless they say so. Against 9 binding energies of H, O and small molecules on Ru, Rh and Ir, derived from measurements, the mean absolute error was 0.33 eV (29% of the mean size) in rev-vdW-DF2, 0.49 (43%) in r²SCAN+rVV10, 0.33 (29%) in optB88-vdW and 0.29 (25%) in RPBE. In rev-vdW-DF2, all of them were too strong. RPBE's error is mostly that of NH₃ and two alkanes, which it binds too weakly or not at all. In rev-vdW-DF2, 7 differences between them of over 0.2 eV (0.61 on average) were 25% off, and 100% had the right sign. So rev-vdW-DF2 missed our pass mark (0.2 eV and 25%, with differences under 50% off and 85% right in sign). Trends between faces are barely tested. No measured case had a halogen, a precursor or a large ligand, or was on Mo or a compound. In all 26 whole reactions that were checked against tabulated enthalpies (of metal halides, carbonyls and RuO₄), all four methods put the way from the gaseous precursor to the film too far uphill, by a mean 1.6 to 1.9 eV a molecule (47% to 57% of the mean size). Their spread doesn't show this error, and how it's shared among the steps is unknown."], "members": [{"member": "NiAl(100)", "r²SCAN+rVV10": -0.11, "optB88-vdW": -0.32, "RPBE": -0.24}, {"member": "NiAl(110)", "rev-vdW-DF2": 0.27, "r²SCAN+rVV10": 0.38, "optB88-vdW": 0.33, "RPBE": 0.27}, {"member": "Ni₂Al₃(10-11)", "rev-vdW-DF2": -0.12, "r²SCAN+rVV10": 0.04, "optB88-vdW": -0.16, "RPBE": 0.0}, {"member": "δ-Ni₂Si(100)", "rev-vdW-DF2": 0.13, "r²SCAN+rVV10": 0.21, "optB88-vdW": 0.09, "RPBE": 0.13}]}, {"quantity": "the barrier, as the rise from the reactants to the highest of them, the top and the products, in eV", "methods_and_checks": ["Plane-wave PAW DFT. rev-vdW-DF2 made the structures and vibrations, from starts that learned potentials proposed, and r²SCAN+rVV10, optB88-vdW and RPBE are single points on those structures. optB88-vdW is close kin to rev-vdW-DF2, so their agreement shows little, and RPBE has no dispersion, so it binds large fragments too weakly. A star marks what is adsorbed. Each fragment is alone in its cell on a clean face, where a film that grows is crowded and rough. Energies are electronic, with no zero-point energy unless they say so. Against 15 barriers of small molecules on Ru, Rh, Ir and NiAl, derived from measurements (three are those of functionals that match molecular beams, one of them RPBE), the mean absolute error was 0.41 eV (46% of the mean size) in rev-vdW-DF2, 0.50 (55%) in r²SCAN+rVV10, 0.35 (39%) in optB88-vdW and 0.16 (18%) in RPBE. On average rev-vdW-DF2 put the 7 from the gas 0.56 eV (77%) too low, the 5 splittings on the surface 0.29 eV (31%) too low and the 3 recombinations 0.28 eV (22%) too high. In rev-vdW-DF2, 29 differences between them of over 0.2 eV (0.87 on average) were 58% off, and 86% had the right sign. So rev-vdW-DF2 missed our pass mark (0.2 eV and 25%, with differences under 50% off and 85% right in sign). RPBE met it. Trends between faces are barely tested. No measured case had a halogen, a precursor or a large ligand, or was on Mo or a silicide. In all 26 whole reactions that were checked against tabulated enthalpies (of metal halides, carbonyls and RuO₄), all four methods put the way from the gaseous precursor to the film too far uphill, by a mean 1.6 to 1.9 eV a molecule (47% to 57% of the mean size). Their spread doesn't show this error, and how it's shared among the steps is unknown."], "members": [{"member": "NiAl(100)", "rev-vdW-DF2": 1.05, "r²SCAN+rVV10": 1.27, "optB88-vdW": 0.98, "RPBE": 1.19}, {"member": "NiAl(110)", "rev-vdW-DF2": 0.68, "r²SCAN+rVV10": 0.84, "optB88-vdW": 0.68, "RPBE": 0.8}, {"member": "Ni₂Al₃(10-11)", "note": "On the lowest proposed path DFT found no saddle, and its start relaxed straight to the products. ", "r²SCAN+rVV10": 0.33, "optB88-vdW": 0.23, "RPBE": 0.57}, {"member": "δ-Ni₂Si(100)", "rev-vdW-DF2": 0.27, "r²SCAN+rVV10": 0.33, "optB88-vdW": 0.23, "RPBE": 0.35}]}]}